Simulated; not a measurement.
{"property": "binding energies and charge levels of a defect pair", "host": "bulk 2H-WS₂", "formula": "WS2", "space_group": "P6_3/mmc", "defect": "Cl on a site of S next to Nb on a site of W", "symbol": "Cl_S–Nb_W", "method": "The defects' values and the gaps are calculated by DFT, and not measured. The main ones are the hybrid HSE06's, with r²SCAN's beside them where those were obtained. The program is the DFT code, a plane-wave PAW code, at 420 eV, with one mean-value k-point in each supercell. In every functional the cell is held at the measured lattice, and the host's sites and the distances between them are r²SCAN's. At each charge r²SCAN relaxed many starts in the small cell (sites, bonds made or broken, spins and random moves), and the best of those in the main cell. HSE06 then relaxed the best few at the charges that might be stable, with further starts where a carrier might settle on one atom. Charged cells have Kumagai and Oba's correction (Phys. Rev. B 89, 195205), by our own code, with the static permittivity. Band edges are the perfect crystal's in the same functional, a hybrid's from a coarse mesh plus r²SCAN's change to a fine one, and they aren't shifted to the measured gap. As a check of the size, r²SCAN's lowest structures were relaxed again in the large cell. There is no spin–orbit coupling, dispersion term or vibrational energy. Each run's spin is collinear and fixed. Open shells with no net spin were tried only on dangling bonds in a covalent crystal, or where some moments had turned over by themselves. Holes on separate anions were mostly tried only with parallel spins, so their net spin is undecided.", "known_error": "Against 60 measured levels of pairs, most of them in Si and none a deep one in an oxide, this method's HSE06 missed by 0.09 eV on average and by at most 0.42, so close levels or spins may be in the wrong order, and 14 of the 60 came out metastable or at or beyond a band's edge. Against 18 measured binding energies HSE06 missed by 0.21 eV on average and by at most 0.74, nearly always binding too strongly. Other functionals' values weren't checked against measurements. Levels in wide-gap oxides and nitrides are probably less sure, since they move with the share of exact exchange. The large cell moved about 95% of r²SCAN's levels and bindings by 0.09 eV or less, though it tends to move a layered host's further. Searching 61 defects again, with three times the random moves, found a lower state in HSE06 for 5 of them, by 0.2 to 0.5 eV, and at 7 of 183 stable charges.", "definitions": "The two parts are nearest neighbours of their kinds of site, and an interstitial lies beside its partner or on an atom beside it. A binding energy is the separate parts' energy less the pair's, so it's positive where they attract. At a fixed charge the parts share it in the cheapest way that their counted states allow, which may leave a hole (h⁺) or an electron (e⁻) to the crystal. At a given Fermi level each has its own stable charge, and electrons come and go at that level. A neutral defect is the lowest of its neutral state and its charged ones with their carriers given to the crystal, at the band's edge or self-trapped. Each charge has the lowest sites, shape and spin that were found for it, so a level may join states on unlike sites. Levels are thermodynamic. Stable charges, structures and unlabelled values are HSE06's. A level at or just beyond an edge is of a localised state, and may lie inside the real gap, above all where HSE06's is too narrow. Another functional's values are for the same charges, from its own valence band, and may lie outside its own gap. They're left out where no such state was obtained in it, or its lowest isn't counted. A state isn't counted if a carrier has over 30% of its weight spread on the far half of the atoms, so shallow, hydrogen-like levels are missing, and such a donor or acceptor shows as charged across the gap. Nor is one in which the host breaks down at an extreme charge, by joining its anions with more holes than the parts bring or by further atoms leaving their sites, though most that have a milder charge's shape do count, as do most pairs with v_O at +2. Such states weren't searched in full. A state's energy is its cell's less the perfect cell's, with its electrons exchanged at the valence band's top and no reservoir for its atoms. Its nearest atoms are in Å from its middle. An atom's moment is the spin in its share of the cell, which can be a neighbour's dangling bond's. A small v is a vacancy.", "notes_with_values_in_HSE06_unless_they_name_another_method": ["Some of these results are doubtful; see the notes after them."], "band_gap_eV": {"HSE06": 1.51, "r2SCAN": 1.09}, "binding_energies": {"at_fixed_charge": [{"reaction": "Cl_S(+1) + Nb_W(-1) → Cl_S–Nb_W(0)", "binding_eV": {"HSE06": 0.81, "r2SCAN": 0.78, "r2SCAN_in_the_large_cell": 0.73}}], "by_fermi_level_in_HSE06": [{"fermi_level": "the valence band's top", "reaction": "Cl_S(+1) + Nb_W(-1) → Cl_S–Nb_W(0)", "binding_eV": {"HSE06": 0.81}}, {"fermi_level": "mid-gap", "reaction": "Cl_S(+1) + Nb_W(-1) → Cl_S–Nb_W(0)", "binding_eV": {"HSE06": 0.81}}, {"fermi_level": "the conduction band's bottom", "reaction": "Cl_S(0) + Nb_W(-1) → Cl_S–Nb_W(0) + e⁻", "binding_eV": {"HSE06": 0.42}}], "between_neutral_defects_in_HSE06": {"binding_eV": {"HSE06": 1.93}, "with_their_carriers_in_the_crystal": ["Nb_W(-1)"]}, "further_apart_in_r2SCAN": {"charge": 0, "about": "Some pairings beyond nearest neighbours, on the nearest pair's kinds of site, each relaxed once at its spin, with no search. A negative energy means that it's bound more strongly.", "pairings": [{"sites_apart_Å": 3.96, "energy_above_the_nearest_pair_eV": {"r2SCAN": 0.33}}, {"sites_apart_Å": 4.6, "energy_above_the_nearest_pair_eV": {"r2SCAN": 0.56}}, {"sites_apart_Å": 5.06, "energy_above_the_nearest_pair_eV": {"r2SCAN": 0.35}}, {"sites_apart_Å": 5.06, "energy_above_the_nearest_pair_eV": {"r2SCAN": 0.36}}, {"sites_apart_Å": 5.06, "energy_above_the_nearest_pair_eV": {"r2SCAN": 0.37}}]}}, "stable_charges_in_HSE06": [0], "charge_transition_levels": [], "parts_alone": {"Cl_S": {"stable_charges_in_HSE06": [1, 0], "charge_transition_levels": [{"transition": "(+1/0)", "above_valence_band_eV": {"HSE06": 1.12, "r2SCAN": 0.89, "r2SCAN_in_the_large_cell": 0.92}, "below_conduction_band_in_HSE06_eV": 0.39}], "levels_at_or_just_beyond_an_edge_in_HSE06": [{"transition": "(0/-1)", "above_valence_band_eV": {"HSE06": 1.56}, "below_conduction_band_in_HSE06_eV": -0.05}]}, "Nb_W": {"stable_charges_in_HSE06": [-1], "charge_transition_levels": []}}, "states": [{"method": "HSE06", "charge": 0, "stable_for_fermi_levels_eV": [0.0, 1.51], "net_spin_μB": 0, "structure": "One Cl lies on a 3-fold site of S, with 2 W at 2.45 Å, 1 Nb at 2.49 Å and 2 S at 3.14 Å. One Nb lies on a 6-fold site of W, with 5 S at 2.42 to 2.43 Å and 1 Cl at 2.49 Å. Those two atoms are 2.49 Å apart.", "energy_eV": {"HSE06": 5653.057}, "of_which_Kumagai_Oba_correction_eV": 0, "nearest_atoms": ["Cl 0.00 -0.94 -0.81", "Nb 0.00 0.94 0.81", "S -1.60 1.85 2.39", "S 1.60 1.85 2.38", "S 0.00 -0.94 2.35", "S -1.61 1.85 -0.76", "S 1.62 1.85 -0.76", "W -1.60 -1.83 0.81", "W 1.60 -1.83 0.81", "S 1.58 -3.65 -0.74", "S -1.59 -3.65 -0.74", "W -1.58 3.66 0.81", "W 1.59 3.66 0.81", "W 3.16 0.91 0.81", "W -3.16 0.91 0.82", "S -3.17 -0.90 -0.74", "S 3.17 -0.90 -0.74"]}], "search": {"charges_tried": [-2, -1, 0, 1, 2], "r2SCAN_relaxations_in_the_small_cell": 228, "r2SCAN_relaxations_in_the_main_cell": 5, "HSE06_relaxations": 1}, "host_crystal": {"lattice": "measured (Schutte et al., Journal of Solid State Chemistry, 1987, doi:10.1016/0022-4596(87)90057-0), with the atoms relaxed in r²SCAN", "primitive_cell_Å": ["3.1530 0.0000 0.0000", "-1.5765 2.7306 0.0000", "0.0000 0.0000 12.3230"], "atoms_Å": ["W 0.0000 1.8204 3.0808", "W 1.5765 0.9102 9.2423", "S 0.0000 1.8204 7.6779", "S 1.5765 0.9102 4.6451", "S 1.5765 0.9102 1.5164", "S 0.0000 1.8204 10.8066"], "static_permittivity_in_r2SCAN_xx_yy_zz": [13.4, 13.4, 5.8], "supercells": {"small": {"atoms": 72, "nearest_image_Å": 10.9}, "main": {"atoms": 120, "nearest_image_Å": 12.6, "matrix": [[0, -4, 0], [1, 0, 1], [-5, -3, 0]], "k_point": [0.23, 0.27, 0.25]}, "large": {"atoms": 240, "nearest_image_Å": 17.6}}}, "notes_on_the_results": {"notes_with_values_in_HSE06_unless_they_name_another_method": ["Nb_W(0) has a state whose carrier is too diffuse for this cell (35% of it is on the far half of the atoms), which isn't counted. As the cell gives it, it would be stable by up to 0.05 eV, so a level near that band may be missing."]}, "run_times": ["search of many r²SCAN relaxations, four at a time, in the small cell, 9 runs (72 atoms): 679 to 1,791 s each on 16 vCPUs (AMD EPYC).", "r²SCAN relaxation, in the main cell, 12 runs: 48 to 136 s each on 8 vCPUs (AMD EPYC).", "HSE06 band edges, in the primitive cell (6 atoms): 13 s on 32 vCPUs (AMD EPYC).", "r²SCAN band edges, in the primitive cell, 2 runs (6 atoms): 6 to 11 s each on 32 vCPUs (AMD EPYC).", "HSE06 relaxation, in the main cell, 2 runs: 6 s each on one H100.", "r²SCAN relaxation, in the large cell, 2 runs: 4 to 6 s each on one H100."]}